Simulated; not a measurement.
{"formula": "K2GeF6", "space_group": "P6_3mc", "property": "elastic stiffness", "method": {"name": "r²SCAN, from the stresses under strains of about 1% with the atoms relaxed, at 0 K", "program": "dft", "known_error": "In our tests of r²SCAN on semiconductors and insulators without moments, the bulk modulus was typically 6% from the measured one (167 crystals), and the shear modulus 4%, mostly too high (57)."}, "notes": ["The constants are the independent ones, in Voigt's notation, with x along a and y in the plane of a and b.", "The first three moduli are a polycrystal's, as Hill's means of Reuss's and Voigt's bounds, and they give the sound speeds and the Debye temperature. The hydrostatic bulk modulus is a single crystal's, in the limit of zero pressure. The minimum conductivity is Cahill's estimate of what vibrations alone would carry in the same solid fully disordered, at high temperature, and isn't the crystal's.", "An elastically stable crystal can still have unstable vibrations.", "The remaining notes are on the crystal's structure and ground state.", "The gap of a halide in r²SCAN is typically 25 to 35% too narrow, by our tests."], "structure": {"cell": {"a": 5.696, "c": 9.26}, "sites": [["K", "2a", 0, 0, 0], ["K", "2b", "1/3", "2/3", 0.2237], ["Ge", "2b", "1/3", "2/3", 0.8402], ["F", "6c", 0.1811, 0.8189, 0.7327], ["F", "6c", 0.4817, 0.5183, 0.9546]], "relaxed_in": "r²SCAN", "starting_structure": "a calculated one from the Materials Project"}, "values": {"bulk_modulus_GPa": 28.6, "shear_modulus_GPa": 15.2, "young_modulus_GPa": 38.8, "poisson_ratio": 0.27, "elastically_stable": true, "elastic_constants_GPa": {"C11": 51.8, "C12": 19.5, "C13": 17.5, "C33": 45.8, "C44": 14.2}, "density_g_per_cm3": 3.38, "hydrostatic_bulk_modulus_GPa": 28.6, "bulk_modulus_bounds_GPa": [28.6, 28.7], "shear_modulus_bounds_GPa": [15.2, 15.2], "universal_anisotropy_index": 0.03, "bulk_over_shear_modulus": 1.88, "young_moduli_along_x_y_z_GPa": [41.5, 41.5, 37.2], "linear_compressibilities_along_x_y_z_per_TPa": [10.7, 10.7, 13.7], "longitudinal_sound_speed_km_per_s": 3.8, "transverse_sound_speed_km_per_s": 2.12, "mean_sound_speed_km_per_s": 2.36, "debye_temperature_K": 289, "minimum_lattice_thermal_conductivity_W_per_m_K": 0.75}, "measured": ["Measured on K2GeF6 (cubic, Fm-3m): density 3.01 g/cm³.", "Measured on K2GeF6 (hexagonal): density 3.32 g/cm³."], "ground_state": {"method": "r²SCAN", "program": "dft", "energy_above_hull_meV_per_atom": 0, "magnetic_order": "none"}, "run_times": {"this_property": ["r²SCAN relaxation in a fixed cell for the elastic constants, 5 runs (18 atoms, 100 k-points): from 14 s (2 steps) to 83 s (6 steps) on 4 vCPUs, summing to 3.3 min."]}}